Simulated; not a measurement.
{"formula": "NaOCN", "space_group": "R3m", "property": "spin–orbit splittings at the band edges", "method": {"name": "r²SCAN with spin–orbit coupling", "program": "dft", "known_error": "In our tests on 11 semiconductors with no atom heavier than tellurium, r²SCAN's split-off energies were typically 5% under the measured ones (in Carrier and Wei, arXiv:cond-mat/0403409), while its gaps are usually too narrow, and its spin splittings have had only one test against measurement (Sakano et al., arXiv:1205.3005)."}, "notes": ["The bands, and so the gap, were made self-consistent with spin–orbit coupling, with no atom moved.", "Coordinates of k are in the reciprocal axes of the conventional cell.", "The remaining notes are on the crystal's structure and ground state.", "A real form can lie above another if it is made at high pressure or temperature. DFT can also misrank two forms, as r²SCAN puts rutile above anatase, and hcp Co above bcc.", "The gap in r²SCAN is typically 20 to 30% too narrow, by our tests."], "caution": "The crystal's structure or ground state is in some doubt; see the notes after the results.", "values": {"r²SCAN_gap_without_the_coupling_eV": 4.99, "r²SCAN_gap_with_the_coupling_eV": 4.98, "valence_top_at": "zone-boundary point k = (0, 0, 1.5)", "conduction_bottom_at": "Γ", "valence_spin_splitting_meV": 0, "valence_spin_splitting_coefficient_α_eV_Å": "under 0.05", "conduction_spin_splitting_meV": 0, "conduction_spin_splitting_coefficient_α_eV_Å": "under 0.05"}, "structure": {"cell": {"a": 3.581, "c": 15.058}, "sites": [["Na", "3a", 0, 0, 0], ["C", "3a", 0, 0, 0.4961], ["O", "3a", 0, 0, 0.577], ["N", "3a", 0, 0, 0.4176]], "relaxed_in": "r²SCAN", "starting_structure": "a calculated one from the Materials Project"}, "ground_state": {"method": "r²SCAN", "program": "dft", "energy_above_hull_meV_per_atom": 79, "magnetic_order": "none"}, "notes_on_the_results": {"notes": ["Without the coupling, neither edge is a threefold level that lies clear of the other bands, so no split-off energy is given.", "Spins at the valence edge: the band's two branches lie within 1 meV of each other. Near the zone-boundary point k = (0, 0, 1.5) they have no splitting that is linear in k, or one with a coefficient under 0.05 eV Å.", "Spins at the conduction edge: the band's two branches lie within 1 meV of each other. Near Γ they have no splitting that is linear in k, or one with a coefficient under 0.05 eV Å.", "The remaining notes are on the crystal's structure and ground state.", "The crystal lies 79 meV per atom above another structure of this formula, one from our own calculations in space group R-3c."]}, "run_times": {"this_property": ["r²SCAN+SOC single point with band energies (4 atoms, 196 k-points, with a search for the band edges over many further k-points): 11 s on 4 vCPUs (AMD EPYC)."]}}